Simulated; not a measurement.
{"formula": "Sr2GaSbAs", "space_group": "P2_1/m", "property": "band gap", "method": {"name": "HSE06, without phonons or spin–orbit coupling, but for the values that name the coupling", "program": "dft", "known_error": "In our tests HSE06 closed several narrow gaps, of up to 0.3 eV, and an optical one of 0.75 eV. A zero can also be false where the real crystal has a lower symmetry."}, "values": {"band_gap_eV": 0.0, "band_gap_with_spin_orbit_eV": 0.0}, "structure": {"cell": {"a": 7.442, "b": 4.428, "c": 9.806, "beta": 107.13}, "sites": [["Sr", "2e", 0.2118, 0.25, 0.4032], ["Sr", "2e", 0.2407, 0.25, 0.9842], ["Ga", "2e", 0.5047, 0.25, 0.7721], ["Sb", "2e", 0.7061, 0.25, 0.3098], ["As", "2e", 0.8353, 0.25, 0.814]], "relaxed_in": "r²SCAN+rVV10", "starting_structure": "a calculated one from the Alexandria database"}, "ground_state": {"method": "r²SCAN+rVV10", "program": "dft", "energy_above_hull_meV_per_atom": 120, "band_gap_eV": 0.0, "band_gap_with_spin_orbit_eV": 0.0, "magnetic_order": "none"}, "notes_on_the_results": {"notes": ["When HSE06 is made self-consistent with spin–orbit coupling, there is still no gap."]}, "run_times": {"this_property": ["HSE06 single point with band energies (10 atoms, 50 k-points, bands at 11 k-points): 40 s on 16 vCPUs (Intel Xeon).", "r²SCAN+SOC single point with band energies (10 atoms, 96 k-points, with a search for the band edges over many further k-points): 29 s on 16 vCPUs (Intel Xeon).", "HSE06+SOC single point with band energies (10 atoms, 50 k-points, bands at 4 k-points): 3.1 min on 32 vCPUs (Intel Xeon).", "r²SCAN single point (10 atoms, 36 k-points): 15 s on 4 vCPUs (Intel Xeon).", "r²SCAN single point (10 atoms, 280 k-points): 9 s on 16 vCPUs (AMD EPYC).", "r²SCAN single point with band energies (10 atoms, 144 k-points, bands at 234 k-points): 22 s on 16 vCPUs (Intel Xeon).", "Together these used 2.1 vCPU-hours."]}}